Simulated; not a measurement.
{"formula": "La4Bi2N", "space_group": "I4/mmm", "property": "Bader charges", "method": {"name": "r²SCAN+rVV10, with Bader's analysis of the density", "program": "our DFT code", "known_error": "In our tests on over 100 crystals, our DFT code's and VASP's mean charges of an element differed by 0.01 e in the median, and by about 0.3 e at most, in perchlorates, where our DFT code's match a calculation with all the electrons."}, "notes": ["Sites are numbered by element in the order of the structure's list, and are given only where an element's atoms differ by 0.05 e or more.", "A Bader charge is not an oxidation state: in a salt it's usually smaller, and in an alloy it also counts how the atoms share the space.", "Our own script averages the atoms' charges, and gives any maximum of the density on a bond between two like atoms of a non-metal or metalloid to those atoms.", "Electrons between the atoms, as in an electride, count as an atom's unless the density has a maximum there.", "The values leave out spin–orbit coupling."], "caution": "The crystal's structure or ground state is in some doubt; see the notes after the results.", "structure": {"cell": {"a": 4.947, "c": 17.246}, "sites": [["La", "4c", 0, 0.5, 0], ["La", "4e", 0, 0, 0.1637], ["Bi", "4e", 0, 0, 0.3572], ["N", "2a", 0, 0, 0]], "relaxed_in": "r²SCAN+rVV10", "starting_structure": "a calculated one from the Alexandria database"}, "values": {"mean_charges_e": {"La": 1.34, "Bi": -1.78, "N": -1.82}, "charges_of_unlike_sites_e": {"La1": 1.31, "La2": 1.38}, "mean_basin_volumes_Å3": {"La": 25.3, "Bi": 47.4, "N": 15.1}}, "ground_state": {"method": "r²SCAN+rVV10", "program": "our DFT code", "energy_above_hull_meV_per_atom": 71, "magnetic_order": "ferromagnetic", "kind_of_order_is_decided_in_this_method": false}, "notes_on_the_results": {"notes": ["The remaining notes are on the crystal's structure and ground state.", "DFT often gives a metal weak moments that the real one lacks, so this one's may not be real."]}, "run_times": {"this_property": ["Our DFT code, r²SCAN+rVV10 single point with Bader charges (7 atoms, 392 k-points, spin-polarised): 24 s on 16 vCPUs (AMD EPYC)."]}}